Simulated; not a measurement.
{"formula": "Li2CrV3O8", "space_group": "C2/c", "property": "magnetic ground state among collinear orders", "method": {"name": "r²SCAN+U (U = 1 eV on Cr and 1 eV on V)", "program": "dft", "known_error": "On oxides and halides with a U in our tests, it told rightly whether a magnet has a net moment or is an antiferromagnet in 158 of 184, missed measured ordered moments by 0.3 μB on average, and gave an order to 10 of 11 that really have none. Its competing phases and elements may have used any of our builds. Put on one zero, their energies agreed within 0.13 meV per atom in nine of ten, but about one magnetic run in fifty ended in another state."}, "notes": ["The moments are spins alone, and a site's is that within a sphere whose radius is about 0.4 of its atom's shortest bond.", "A label such as V1 counts that element's sites, in the structure's order.", "In our tests on oxides, the gap in r²SCAN with a U missed measured ones by 0.5 eV on average, and was about as often too wide as too narrow."], "caution": "Some of these results are doubtful; see the notes after them.", "structure": {"cell": {"a": 10.05, "b": 5.956, "c": 9.904, "beta": 107.59}, "sites": [["Li", "8f", 0.1857, 0.2499, 0.3109], ["Cr", "4c", 0.25, 0.25, 0], ["V", "4a", 0, 0, 0], ["V", "4b", 0, 0.5, 0], ["V", "4e", 0, 0.7589, 0.25], ["O", "8f", 0.1071, 0.2579, 0.6225], ["O", "8f", 0.1119, 0.2511, 0.1065], ["O", "8f", 0.1174, 0.4767, 0.8841], ["O", "8f", 0.1208, 0.0267, 0.8772]], "relaxed_in": "r²SCAN+U (U = 1 eV on Cr and 1 eV on V)", "starting_structure": "a calculated one from the Materials Project"}, "values": {"magnetic_order": "ferrimagnetic", "kind_of_order_is_decided_in_this_method": true, "net_moment_μB_per_formula_unit": 1.0, "magnetisation_T": 0.083, "site_moments_μB": {"Cr": -2.39, "V1": 1.33, "V2": 0.83, "V3": 0.96}, "list_of_orders": [{"order": "the ground state's order (spins opposed in none of the V1–V3 pairs at 2.86 Å, none of the V2–V3 pairs at 2.92 Å, all of the Cr–V1 pairs at 2.92 Å and none of the V1–V2 pairs at 5.04 Å)", "energy_meV_per_magnetic_atom": -10.7}, {"order": "spins opposed in none of the V1–V3 pairs at 2.86 Å, none of the V2–V3 pairs at 2.92 Å, half of the Cr–V1 pairs at 2.92 Å and all of the V1–V2 pairs at 5.04 Å", "energy_meV_per_magnetic_atom": -6.5}, {"order": "spins opposed in none of the V1–V3 pairs at 2.86 Å, half of the V2–V3 pairs at 2.92 Å, all of the Cr–V1 pairs at 2.92 Å and half of the V1–V2 pairs at 5.04 Å", "energy_meV_per_magnetic_atom": -6.1}, {"order": "parallel spins", "energy_meV_per_magnetic_atom": 0}, {"order": "spins opposed in all of the V1–V3 pairs at 2.86 Å, all of the V2–V3 pairs at 2.92 Å, all of the Cr–V1 pairs at 2.92 Å and none of the V1–V2 pairs at 5.04 Å", "energy_meV_per_magnetic_atom": 12.4}]}, "ground_state": {"method": "r²SCAN+U", "program": "dft", "energy_above_hull_meV_per_atom": 22}, "notes_on_the_results": {"notes": ["By their coarse meshes of k-points, the list's energies can be several meV off.", "Spins are parallel out to 2.86 Å, and opposed in all of the Cr–V1 pairs at 2.92 Å and in all of the Cr–V2 pairs at 2.92 Å.", "This is the lowest state found from 65 collinear starts. The list's distances and energies, per Cr or V atom, are from rougher runs with fewer k-points, on the structure relaxed from parallel spins. With the two compared states relaxed and with the full k-points, this state lies 12.3 meV per Cr or V atom below parallel spins. The list leaves out further states, from −5.6 up.", "The electrons with a U may settle in several states, and this is the lowest that a search found in this cell."]}}